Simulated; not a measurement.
{"formula": "KSb(CO3)2", "space_group": "C2/c", "property": "relaxed structure and formation energy", "method": {"name": "r²SCAN", "program": "dft", "known_error": "On oxides and halides in our tests, it missed measured formation enthalpies by 0.07 eV per atom and volumes by 1% on average. Its competing phases and elements may have used any of our builds. Put on one zero, their energies agreed within 0.13 meV per atom in nine of ten, but about one magnetic run in fifty ended in another state."}, "notes": ["The values with spin–orbit coupling rest on a further run, with no atom moved. All the others leave it out.", "The hull is built from a list of measured and predicted phases of these elements, in the same method. Most of those were relaxed by a learned potential and then loosely by DFT, which in a few left the potential's cell as it was.", "A label such as O1 counts that element's sites, in the structure's order.", "Our list of phases has no other structure of this formula, so none was compared.", "The gap in r²SCAN is typically 20 to 30% too narrow, by our tests."], "structure": {"cell": {"a": 9.124, "b": 10.011, "c": 7.429, "beta": 117.24}, "sites": [["K", "4e", 0, 0.1402, 0.25], ["Sb", "4e", 0, 0.5736, 0.25], ["C", "8f", 0.2207, 0.3903, 0.2958], ["O", "8f", 0.0742, 0.4073, 0.1324], ["O", "8f", 0.1937, 0.2095, 0.6785], ["O", "8f", 0.2462, 0.0114, 0.5763]], "relaxed_in": "r²SCAN", "before_relaxation": {"source": "a guess, made by putting other elements into a known structure and scaling its cell", "space_group": "C2/c", "cell": {"a": 8.985, "b": 10.2, "c": 7.459, "beta": 113.15}, "sites": [["K", "4e", 0, 0.1281, 0.25], ["Sb", "4e", 0, 0.5913, 0.25], ["C", "8f", 0.2321, 0.3837, 0.2677], ["O", "8f", 0.0827, 0.3916, 0.1184], ["O", "8f", 0.1774, 0.2195, 0.7057], ["O", "8f", 0.2269, 0.0133, 0.6118]]}}, "values": {"formation_energy_eV_per_atom": -1.528, "energy_above_hull_meV_per_atom": 28, "cohesive_energy_eV_per_atom": 5.1, "band_gap_eV": 4.89, "gap_is_direct": true, "least_direct_gap_eV": 4.89, "density_g_per_cm3": 3.09, "volume_Å3_per_atom": 15.08, "magnetic_order": "none", "formation_energy_with_spin_orbit_eV_per_atom": -1.524, "band_gap_with_spin_orbit_eV": 4.82, "least_direct_gap_with_spin_orbit_eV": 4.82, "dimensions_of_bonding": 3, "is_polar": false, "nearest_neighbours_Å": {"C–O": 1.23, "Sb–O": 2.13, "K–O": 2.76}, "neighbours": {"K": "10 O (8 at 2.76 to 3.00 and 2 at 3.42 Å) [4 more O at 4.06 Å]", "Sb": "6 O (2 at 2.13, 2 at 2.24 and 2 at 2.61 Å) [2 more O at 3.00 Å]", "C": "3 O (1 at 1.23, 1 at 1.30 and 1 at 1.34 Å)", "O1": "1 C at 1.34 Å, 2 Sb at 2.13 and 2.61 Å and 1 K at 2.99 Å", "O2": "1 C at 1.23 Å and 2 K at 2.93 and 3.00 Å", "O3": "1 C at 1.30 Å, 1 Sb at 2.24 Å (C–O–Sb 92°) and 2 K at 2.76 and 3.42 Å"}, "shortest_distances_of_other_pairs_Å": {"Sb–C": 2.63, "K–C": 3.13, "Sb–Sb": 4.0}, "lowest_mixture_of_other_formulas": [{"formula": "K2C2O5", "space_group": "P2_1", "share_of_atoms": 0.45, "formation_energy_eV_per_atom": -1.768, "structure_is_from": "our own calculations"}, {"formula": "CO2", "space_group": "Pa-3", "share_of_atoms": 0.3, "formation_energy_eV_per_atom": -1.365, "structure_is_from": "the Materials Project"}, {"formula": "Sb2O3", "space_group": "Fd-3m", "share_of_atoms": 0.25, "formation_energy_eV_per_atom": -1.406, "structure_is_from": "the Materials Project"}], "energy_above_that_mixture_meV_per_atom": 28}, "notes_on_the_results": {"notes": ["DFT reaches this structure both by itself and after a learned potential has taken the relaxation's first steps. No distortion of lower symmetry was looked for, except any that an order of spins or orbitals brings, so the crystal may be unstable against one.", "Through its 6 O, Sb shares edges with 2 Sb and 2 C, and corners with 2 C. Through its 3 O, C shares an edge with 1 Sb, and a corner with 1 Sb. That count leaves out K.", "The formation energy is relative to bcc K, rhombohedral Sb, graphite and O₂ molecules.", "No moments survive from a start with parallel spins.", "The band gap is direct, at the zone-boundary point k = (0, 1, 0). Here k is in the reciprocal axes of the conventional cell."]}, "run_times": {"relaxation_and_ground_state": ["The learned potential PET-MAD, first guess at the structure, which DFT may not use (20 atoms): 14 s on 4 vCPUs (Intel Xeon).", "r²SCAN single point, 3 runs (20 atoms): from 10 s (3×3×3 k-mesh) to 38 s (36 k-points, spin-polarised) on 4 vCPUs (Intel Xeon), summing to 75 s.", "r²SCAN relaxation, 4 runs (20 atoms): from 13 s (3×3×3 k-mesh, 6 steps) to 19 s (36 k-points, 11 steps) on 16 vCPUs (Intel Xeon), summing to 64 s.", "r²SCAN single point with band energies, 2 runs (20 atoms, 36 k-points): 4 s (bands at 41 k-points) and 6 s (bands at 88 k-points) on 16 vCPUs (AMD EPYC).", "r²SCAN+SOC single point with band energies (20 atoms, 3×3×3 k-mesh, bands at 9 k-points): 17 s on 16 vCPUs (Intel Xeon).", "Together these used 30 vCPU-minutes."]}}